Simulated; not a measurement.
{"formula": "CuInTiS3", "space_group": "P2_1/m", "property": "infrared spectrum", "method": {"name": "r²SCAN, from the harmonic vibrations at Γ and the Born charges", "program": "dft", "known_error": "In our tests of r²SCAN on 200 measured infrared and Raman lines of 41 crystals, half of the frequencies were within 1.6% and nine in ten within 7%, soft ones worst, but no intensity was compared with a measurement."}, "notes": ["By symmetry, the optical modes are 12Ag + 6Bg, seen in Raman spectra alone; and 5Au + 10Bu, seen in infrared spectra alone.", "Only a few kinds of bond are examined in naming a mode's motion, so it may also stretch others.", "The lines are at their harmonic, transverse frequencies. Stability away from Γ wasn't calculated. Intensities are areas, averaged over directions and for a mole of the formula as it's written. A relative one has the largest as 100, and is null where symmetry forbids the line. Brackets give the direction of the field that is absorbed. Only the main shares of the kinetic energy are given.", "The remaining notes are on the crystal's structure and ground state.", "r²SCAN puts Cu's and Ag's filled d levels too high, so such a compound's gap is typically 0.6 to 1.1 eV too narrow, and can close."], "caution": "Some of these results are doubtful; see the notes after them.", "values": {"infrared_active_lines": 15, "strongest_line_cm-1": null}, "structure": {"cell": {"a": 8.117, "b": 3.584, "c": 8.961, "beta": 111.57}, "sites": [["Cu", "2e", 0.0785, 0.25, 0.1064], ["In", "2e", 0.2408, 0.25, 0.7472], ["Ti", "2e", 0.6917, 0.25, 0.6632], ["S", "2e", 0.1154, 0.25, 0.3687], ["S", "2e", 0.5312, 0.25, 0.3618], ["S", "2e", 0.7705, 0.25, 0.9441]], "relaxed_in": "r²SCAN", "starting_structure": "a calculated one from the Alexandria database"}, "ground_state": {"method": "r²SCAN", "program": "dft", "energy_above_hull_meV_per_atom": 89, "magnetic_order": "none"}, "notes_on_the_results": {"notes": ["In r²SCAN the least direct gap is only 0.28 eV, under our limit of 0.3 eV, below which the response to a field may not be converged. So the spectrum's numbers are only as calculated, and none but the number of lines counts as a value.", "The Born charges, as means over directions and each element's atoms, are 0.19 for Cu, 2.71 for In, 5.42 for Ti and −2.77 for S. A line's dipole needn't follow from the mean Born charges, since their principal values run from 1.85 to 3.94 for In, from 2.91 to 7.20 for Ti and from −4.53 to −1.00 for S.", "The highest longitudinal wave lies at 376 cm⁻¹."]}, "run_times": {"this_property": ["r²SCAN DFPT Γ-point phonons, permittivity and Born charges with their ground state (12 atoms, 168 k-points, 608-point k-mesh for the density and further k-points of its own for the field's response): 3.3 min on 16 vCPUs (Intel Xeon).", "r²SCAN DFPT Γ-point phonons with their ground state (12 atoms, 630 k-points): 2.4 min on 16 vCPUs (AMD EPYC).", "Together these used 91 vCPU-minutes."]}}